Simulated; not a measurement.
{"formula": "HfFeIrSn", "space_group": "F-43m", "property": "magnetocrystalline anisotropy and orbital moments", "method": {"name": "r²SCAN with spin–orbit coupling, in the projected form, by second variation, summed by tetrahedra", "program": "dft", "known_error": "On 20 ferromagnetic metals in our tests, given their measured structures and orders, it had the measured easy direction for 16 and the anisotropy constant within a factor of two for 10, but another order can reverse its sign. r²SCAN has no unique form for spins that can tilt. On 60 random magnets with small cells, in the DFT code but with smearing, older PAW data and coarser k-meshes, the spin–orbit part in its multicollinear form, which we trust less, differed from the projected form's by a median of 21%, and had the other sign for 6. In the projected form, second variation came within 10% of self-consistent runs for 56 of the 58 of those that had both."}, "notes": ["With so heavy an element, second variation can be a third off a self-consistent result.", "The anisotropy is for 0 K, and includes the dipolar energy. We haven't tested the orbital moments against measurements.", "The remaining notes are on the crystal's structure and ground state.", "r²SCAN puts the magnetic metals Cr, Fe and Co too low in energy beside many of their compounds, so one that has been made can seem unstable, most of all where that element is among its competing phases.", "r²SCAN can give a metal moments that are too large, or that the real one lacks, and can choose the wrong order."], "caution": "The crystal's structure or ground state is in some doubt; see the notes after the results.", "values": {"anisotropy_constant_MJ_per_m3": -1.87, "anisotropy_energy_meV_per_magnetic_atom": -0.77, "easy_plane_at_right_angles_to": "c", "direction_is_clear_of_the_k_point_error": true, "orbital_moments_μB": {"spins along c": {"Fe": 0.052, "Ir": 0.035}, "spins along a": {"Fe": 0.048, "Ir": 0.009}}}, "structure": {"cell": {"a": 6.401}, "sites": [["Hf", "4a", 0, 0, 0], ["Fe", "4c", 0.25, 0.25, 0.25], ["Ir", "4d", 0.75, 0.75, 0.75], ["Sn", "4b", 0.5, 0.5, 0.5]], "relaxed_in": "r²SCAN", "starting_structure": "a calculated one from the Open Quantum Materials Database"}, "ground_state": {"method": "r²SCAN", "program": "dft", "energy_above_hull_meV_per_atom": 135, "magnetic_order": "antiferromagnetic"}, "notes_on_the_results": {"notes": ["In the calculated order, spins are opposed in 2/3 of the Fe–Fe pairs at 4.53 Å and in none at 6.40 Å. The real crystal's pattern can be another.", "Spin–orbit coupling is added to the collinear state by second variation. In r²SCAN the spin moments within atomic spheres are Fe ±2.17, Ir ±0.10 μB.", "The spins lie in the plane at right angles to c. Along c they cost 0.77 meV per magnetic atom more, so K = −1.87 MJ/m³, to within about 0.13 from the k-points and how they are summed. The order has less symmetry than the crystal, and this is for the domain whose spins are reversed by the shortest step along [011] and kept by that along [110].", "In meV per magnetic atom, the energy along a less that along c is made of −0.77 from spin–orbit coupling in second variation with smearing, +0.02 from removing the smearing and −0.01 from the dipolar fields between the atoms (without a sample's shape). Half the change in each element's spin–orbit energy is Hf +0.02, Fe +0.04, Ir −0.69, Sn +0.04. That splits what two elements cause together equally between them, and would add up to the first part if second order were exact.", "Orbital moments are means over a site's atoms, projected on orthogonalised (Löwdin) atomic orbitals, in second variation, and positive where parallel to the atom's spin.", "The dipolar part is summed over the spin density of the run without spin–orbit coupling. It leaves out each atom's field on itself, taking an atom to be all the points that lie nearest to it.", "In its projected form, r²SCAN sees the spin density only along the direction that is being tested, so a tilt of the spins away from that direction has no exchange field.", "The finest k-mesh has 2,048 points. The directions' energies are summed on it by tetrahedra, which have no smearing but converge more slowly with the k-mesh. The density, the spin and orbital moments and the elements' shares have a Gaussian smearing of 0.1 eV. The PAW data and the cutoff, of 627 eV, are the defaults of the DFT code.", "The remaining notes are on the crystal's structure and ground state.", "In its magnetic order, a distortion strains the crystal by up to 0.5%, which is averaged out in the structure that is given."]}, "run_times": {"this_property": ["r²SCAN single point (8 atoms, 256 k-points, spin-polarised): 67 s on 4 vCPUs (Intel Xeon).", "NumPy and SciPy, dipolar sum over the spin density: 8 s on 4 vCPUs (Intel Xeon).", "r²SCAN single point with force-theorem magnetic anisotropy, continued from the converged state (8 atoms, 256 k-points, 2,048-point k-mesh for the non-self-consistent bands, spin-polarised): 10 min on 4 vCPUs (Intel Xeon).", "Together these used 45 vCPU-minutes."]}}